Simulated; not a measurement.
{"formula": "Mg2AgIn3", "space_group": "Pmm2", "property": "relaxed structure and formation energy", "method": {"name": "r²SCAN", "program": "dft", "known_error": "On alloys and other crystals with few anions or none in our tests, it missed measured formation enthalpies by 0.05 eV per atom and volumes by 1.5% on average. Its competing phases and elements may have used any of our builds. Put on one zero, their energies agreed within 0.13 meV per atom in nine of ten, but about one magnetic run in fifty ended in another state."}, "notes": ["A learned potential took the relaxation's first steps, and DFT finished it. No distortion of lower symmetry was looked for, except any that an order of spins or orbitals brings, so the crystal may be unstable against one.", "The hull is built from a list of measured and predicted phases of these elements, in the same method. Most of those were relaxed by a learned potential and then loosely by DFT, which in a few left the potential's cell as it was.", "In our tests the cohesive energies of 22 transition metals missed by 0.4 eV per atom on average, and a compound carries its elements' errors in proportion.", "The states at the Fermi level are averaged over about 0.1 eV.", "A label such as Mg1 counts that element's sites, in the structure's order.", "The formation energy is relative to hcp Mg, fcc Ag and tetragonal In.", "Our list of phases has no other structure of this formula, so none was compared."], "structure": {"cell": {"a": 3.112, "b": 4.54, "c": 9.68}, "sites": [["Mg", "1a", 0, 0, 0], ["Mg", "1b", 0, 0.5, 0.4438], ["Ag", "1c", 0.5, 0, 0.323], ["In", "1c", 0.5, 0, 0.6176], ["In", "1d", 0.5, 0.5, 0.1515], ["In", "1d", 0.5, 0.5, 0.8241]], "relaxed_in": "r²SCAN", "before_relaxation": {"source": "a calculated one from the Alexandria database", "space_group": "Pmm2", "cell": {"a": 3.217, "b": 4.544, "c": 9.642}, "sites": [["Mg", "1a", 0, 0, 0], ["Mg", "1b", 0, 0.5, 0.4392], ["Ag", "1c", 0.5, 0, 0.3211], ["In", "1c", 0.5, 0, 0.617], ["In", "1d", 0.5, 0.5, 0.1463], ["In", "1d", 0.5, 0.5, 0.8219]]}}, "values": {"formation_energy_eV_per_atom": -0.066, "energy_above_hull_meV_per_atom": 66, "cohesive_energy_eV_per_atom": 2.31, "band_gap_eV": 0.0, "states_at_fermi_level_per_eV_per_atom": 0.38, "unenhanced_sommerfeld_coefficient_mJ_per_K2_per_mol_of_atoms": 0.89, "density_g_per_cm3": 6.08, "volume_Å3_per_atom": 22.79, "magnetic_order": "none", "dimensions_of_bonding": 3, "is_polar": true, "nearest_neighbours_Å": {"Ag–In": 2.81, "Mg–Ag": 2.99, "In–In": 3.03, "Mg–Mg": 3.11}, "neighbours": {"Mg1": "2 Mg at 3.11 Å, 8 In (4 at 3.12 and 4 at 3.24 Å) and 2 Ag at 3.49 Å", "Mg2": "4 Ag at 2.99 Å, 2 Mg at 3.11 Å and 6 In at 3.23 Å", "Ag": "3 In (2 at 2.81 and 1 at 2.85 Å), 6 Mg (4 at 2.99 and 2 at 3.49 Å) and 2 Ag at 3.11 Å", "In1": "1 Ag at 2.85 Å, 4 In (2 at 3.03 and 2 at 3.11 Å) and 4 Mg at 3.23 Å", "In2": "2 Ag at 2.81 Å (108° apart), 3 In (2 at 3.11 and 1 at 3.17 Å) and 6 Mg (4 at 3.12 and 2 at 3.23 Å)", "In3": "5 In (2 at 3.03, 2 at 3.11 and 1 at 3.17 Å) and 4 Mg at 3.24 Å"}, "lowest_mixture_of_other_formulas": [{"formula": "MgAgIn", "space_group": "P-62m", "share_of_atoms": 0.5, "formation_energy_eV_per_atom": -0.159, "structure_is_from": "Alexandria"}, {"formula": "Mg2In5", "space_group": "P4/mbm", "share_of_atoms": 0.333, "formation_energy_eV_per_atom": -0.096, "structure_is_by_analogy": true}, {"formula": "Mg3In4", "space_group": "Cmmm", "share_of_atoms": 0.167, "formation_energy_eV_per_atom": -0.123, "structure_is_by_analogy": true}], "energy_above_that_mixture_meV_per_atom": 66}, "notes_on_the_results": {"notes": ["No moments survive from a start with parallel spins."]}, "run_times": {"relaxation_and_ground_state": ["The learned potential PET-MAD, first guess at the structure, which DFT may not use (6 atoms): 11 s on 4 vCPUs (AMD EPYC).", "r²SCAN single point, 4 runs (6 atoms): from 12 s (240 k-points, light settings) to 24 s (240 k-points, spin-polarised, light settings) on 4 vCPUs (Intel Xeon), summing to 72 s.", "r²SCAN relaxation (6 atoms, 270 k-points, 10 steps): 38 s on 4 vCPUs (Intel Xeon).", "r²SCAN relaxation (6 atoms, 672 k-points, 5 steps): 13 s on 16 vCPUs (AMD EPYC).", "r²SCAN single point with band energies (6 atoms, 324 k-points, bands at 294 k-points): 10 s on 16 vCPUs (AMD EPYC).", "Together these used 14 vCPU-minutes."]}}